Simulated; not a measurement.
{"formula": "KCuF3", "space_group": "P4/mbm", "property": "phonon spectrum", "method": {"name": "harmonic phonons by finite displacements in r²SCAN", "program": "The DFT code for the forces and phonopy 4.13 for the interpolation, with our own scripts for the force constants and sums", "known_error": "In our tests of r²SCAN on magnetic insulators, mostly with a U, the highest optical frequency at Γ, without any longitudinal shift, was typically 1% from the measured one and at worst 35% (17 crystals), and the entropy, which lacks the spins' part, up to 22% too low (4)."}, "notes": ["The force constants are from frozen waves at 6 distinct wavevectors, on a superlattice that is at least 7 Å across.", "The LO–TO splitting is from Born charges and ε∞ found by perturbation theory with PBEsol+U, on the crystal as relaxed in PBEsol+U, with a U of 7 eV on Cu, so the longitudinal modes and the highest frequency are less sure than the rest.", "The optical frequencies at Γ are without the shift of the longitudinal modes.", "On a superlattice under 10 Å across the displacements may be off by 5% or more, since it has few of the long waves on which they rest.", "The sums over the modes are given whether or not the crystal survives to each temperature, and leave out anharmonicity, thermal expansion and the spins' part.", "An instability between the calculated wavevectors could be missed, as could a weak one to a uniform strain.", "The Debye temperature is that of a Debye spectrum with the same mean frequency, and can lie far from the usual one, which rests on the sound waves.", "The dispersion's lines are in the reciprocal axes of the conventional cell, and run from Γ up to the wave that doubles the primitive cell. A point with * is interpolated, which is least sure for the lowest branches, and can make a real mode imaginary. At ζ = 0 the longitudinal modes have their shift for that direction. On a superlattice under 10 Å across, a low mode with * can be off by half or more, as one was in our test of HfVGe.", "The remaining notes are on the crystal's structure and ground state.", "r²SCAN can choose the wrong magnetic order, or give one to a crystal that really has none."], "caution": "The crystal's structure or ground state is in some doubt; see the notes after the results.", "values": {"has_imaginary_modes": false, "highest_frequency_cm-1": 558, "optical_frequencies_at_gamma_cm-1": [84, 107, 109, 109, 109, 126, 126, 129, 157, 157, 173, 173, 187, 187, 217, 219, 219, 238, 239, 260, 260, 357, 443, 482, 486, 493, 493], "highest_longitudinal_frequency_at_gamma_cm-1": 558, "frequencies_at_zone_boundary_cm-1": {"Z": [56, 56, 80, 103, 103, 107, 107, 127, 127, 137, 149, 149, 157, 192, 196, 196, 202, 211, 211, 216, 262, 262, 276, 292, 333, 349, 441, 490, 490, 495], "A": [61, 61, 106, 106, 112, 112, 123, 123, 137, 137, 153, 153, 162, 162, 185, 185, 194, 194, 230, 230, 274, 274, 304, 304, 306, 306, 470, 470, 490, 490], "X": [73, 73, 73, 73, 119, 119, 121, 121, 129, 129, 142, 142, 147, 147, 183, 183, 186, 186, 231, 231, 243, 243, 268, 268, 413, 413, 484, 484, 509, 509], "M": [87, 87, 88, 88, 104, 104, 107, 107, 147, 147, 156, 156, 163, 163, 166, 166, 187, 187, 229, 229, 231, 231, 280, 280, 413, 413, 484, 484, 497, 497], "R": [90, 90, 110, 110, 113, 113, 117, 117, 126, 126, 126, 126, 168, 168, 183, 183, 207, 207, 219, 219, 262, 262, 312, 312, 327, 327, 437, 437, 514, 514]}, "dispersion_cm-1": {"(ζ, 0, 0)": {"ζ = 0": [0, 0, 0, 84, 107, 109, 109, 111, 126, 129, 145, 157, 161, 173, 173, 187, 187, 217, 219, 238, 239, 259, 260, 281, 357, 443, 482, 486, 493, 550], "ζ = 1/4*": [39, 40, 65, 90, 98, 112, 115, 117, 126, 132, 142, 152, 156, 164, 173, 186, 187, 205, 222, 237, 238, 255, 263, 275, 376, 439, 483, 486, 494, 536], "ζ = 1/2": [73, 73, 73, 73, 119, 119, 121, 121, 129, 129, 142, 142, 147, 147, 183, 183, 186, 186, 231, 231, 243, 243, 268, 268, 413, 413, 484, 484, 509, 509]}, "(ζ, ζ, 0)": {"ζ = 0": [0, 0, 0, 84, 107, 109, 109, 111, 126, 129, 145, 157, 161, 173, 173, 187, 187, 217, 219, 238, 239, 259, 260, 281, 357, 443, 482, 486, 493, 550], "ζ = 1/4*": [49, 53, 93, 96, 97, 108, 110, 118, 123, 127, 148, 155, 156, 168, 169, 186, 187, 194, 225, 234, 235, 246, 269, 277, 386, 440, 483, 485, 496, 519], "ζ = 1/2": [87, 87, 88, 88, 104, 104, 107, 107, 147, 147, 156, 156, 163, 163, 166, 166, 187, 187, 229, 229, 231, 231, 280, 280, 413, 413, 484, 484, 497, 497]}, "(0, 0, ζ)": {"ζ = 0": [0, 0, 0, 84, 107, 109, 109, 109, 126, 126, 147, 157, 157, 173, 173, 187, 187, 217, 219, 219, 238, 260, 260, 285, 357, 443, 482, 493, 493, 558], "ζ = 1/4*": [59, 59, 82, 112, 112, 113, 119, 119, 123, 123, 124, 156, 161, 161, 175, 196, 196, 214, 214, 227, 236, 262, 262, 294, 355, 366, 492, 492, 502, 511], "ζ = 1/2": [56, 56, 80, 103, 103, 107, 107, 127, 127, 137, 149, 149, 157, 192, 196, 196, 202, 211, 211, 216, 262, 262, 276, 292, 333, 349, 441, 490, 490, 495]}}, "density_of_states": {"bin_width_cm-1": 40, "percent_of_modes": [0, 4, 18, 21, 14, 10, 9, 3, 2, 3, 2, 4, 7, 1]}, "mean_frequency_cm-1": 221, "mean_frequency_by_element_cm-1": {"K": 124, "Cu": 222, "F": 253}, "debye_temperature_of_the_mean_frequency_K": 424, "widest_gap_cm-1": 0, "zero_point_energy_meV_per_atom": 41.1, "vibrational_free_energy_meV_per_atom": {"50 K": 41, "100 K": 38, "200 K": 23, "298 K": -3, "600 K": -121, "1000 K": -336}, "vibrational_entropy_J_per_K_mol_atoms": {"50 K": 2.3, "100 K": 8.8, "200 K": 20.4, "298 K": 28.8, "600 K": 45.2, "1000 K": 57.7}, "isochoric_heat_capacity_J_per_K_mol_atoms": {"50 K": 5.6, "100 K": 13.2, "200 K": 19.8, "298 K": 22.2, "600 K": 24.2, "1000 K": 24.7}, "isochoric_specific_heat_at_298_K_J_per_g_K": 0.697, "mean_on_site_force_constant_N_per_m": {"K": 38, "Cu": 246, "F": 92}, "rms_displacement_along_one_axis_at_298_K_Å": {"K": 0.123, "Cu": 0.083, "F": 0.127}, "rms_displacement_along_one_axis_at_0_K_Å": {"K": 0.061, "Cu": 0.041, "F": 0.069}, "rms_displacement_by_axis_at_298_K_Å": {"K": {"c": 0.12, "perpendicular to c": 0.125}, "Cu": {"c": 0.076, "perpendicular to c": 0.086}, "F": {"c": 0.122, "perpendicular to c": 0.129}}}, "structure": {"cell": {"a": 5.827, "c": 3.907}, "sites": [["K", "2a", 0, 0, 0], ["Cu", "2c", 0, 0.5, 0.5], ["F", "2d", 0, 0.5, 0], ["F", "4h", 0.2288, 0.7288, 0.5]], "relaxed_in": "r²SCAN", "starting_structure": "a calculated one from the Materials Project"}, "ground_state": {"method": "r²SCAN", "program": "dft", "energy_above_hull_meV_per_atom": 0, "magnetic_order": "antiferromagnetic"}, "notes_on_the_results": {"notes": ["The zone's boundary is listed only where a wave doubles the cell. The softest mode there has 99% of its kinetic energy on F. F moves furthest.", "The spectrum has no gap wider than 6 cm⁻¹.", "The forces are those of its calculated antiferromagnetic order at 0 K.", "The remaining notes are on the crystal's structure and ground state.", "Without a U, the gap in r²SCAN of a compound with moments on an open d shell can be several times too narrow."]}, "run_times": {"this_property": ["r²SCAN single point (20 atoms, 96 k-points, spin-polarised): 30 s on 4 vCPUs (AMD EPYC).", "r²SCAN single point, 26 runs (spin-polarised): from 10 s to 48 s (both of those: 20 atoms, 96 k-points) on 16 vCPUs (AMD EPYC), summing to 12 min.", "PBEsol+U single point, 5 runs (20 atoms, spin-polarised): from 9 s (36 k-points, light settings) to 25 s (150 k-points) on 4 vCPUs (AMD EPYC), summing to 69 s.", "PBEsol+U search for the lowest filling of the orbitals, 2 runs (20 atoms, 8 k-points, spin-polarised, light settings): 5 to 15 s each on 4 vCPUs (AMD EPYC).", "PBEsol+U relaxation (20 atoms, 36 k-points, spin-polarised, 6 steps): 18 s on 4 vCPUs (AMD EPYC).", "PBEsol+U single point with band energies, 2 runs (20 atoms, 150 k-points, spin-polarised): 10 s (bands at 45 k-points) and 13 s (bands at 17 k-points) on 16 vCPUs (AMD EPYC).", "PBEsol+U DFPT permittivity and Born charges with their ground state (20 atoms, 64 k-points, further k-points of its own for the field's response, spin-polarised): 29 s on 16 vCPUs (AMD EPYC).", "phonopy, phonon spectrum and thermal properties from given force constants (10 atoms): 2 s on 4 vCPUs (AMD EPYC).", "phonopy, phonon density of states from given force constants (10 atoms): 2 s on 4 vCPUs (AMD EPYC).", "phonopy, phonon dispersion from given force constants (10 atoms): 2 s on 4 vCPUs (AMD EPYC).", "Together these used 3.6 vCPU-hours."]}}